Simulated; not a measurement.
{"formula": "Sn", "space_group": "Fd-3m", "property": "the optical frequencies, with the atoms that move in each", "method": {"name": "lattice dynamics at Γ, starting from the crystal as relaxed in AM05", "program": "VASP 6.6.1", "run_in": "AM05", "as_run": ["VASP calculated the vibrations at Γ from displacements in AM05, for the relaxed crystal."], "in_general": "The harmonic frequencies at the zone centre of the primitive cell are calculated in the ground state's own method and magnetic order, for a metal or an insulator. They leave out the longitudinal shift, anharmonicity and the rest of the zone, so they can't show that a crystal is stable. Against 15 or more crystals' measurements, r²SCAN's and HSE06's highest frequency was typically 2 or 3% off, more if soft. Our DFT code gives the force constants, or VASP the forces on displaced atoms, from which our own scripts take them. The scripts impose the crystal's symmetry and the acoustic sum rule, and find the modes."}, "notes": ["VASP calculated the vibrations at Γ from displacements in AM05, for the relaxed crystal."], "values": {"lowest_optical_vibration_at_Γ_in_cm⁻¹": 179, "highest_vibration_at_Γ_without_the_longitudinal_shift_in_cm⁻¹": 179}, "structure": {"origin_choice": 2, "cell": {"a": 6.556}, "sites": [["Sn", "8a", 0.125, 0.125, 0.125]], "relaxed_in": "AM05", "starting_structure": "a measured one from the Crystallography Open Database"}, "notes_on_the_results": {"notes": ["Optical vibrations at Γ in cm⁻¹: 179 (×3).", "The root mean square of all the frequencies at Γ, with the three acoustic ones as zero, is 127 cm⁻¹."]}, "run_times": {"this_calculation": ["VASP, AM05 forces in one displaced cell for Γ phonons (2 atoms, 14×14×14 k-mesh): 66 s on 16 vCPUs (AMD EPYC)."]}}